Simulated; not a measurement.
{"material": "amorphous Ge₅₀Te₃₀Se₂₀", "nominal_atomic_percent": {"Ge": 50.0, "Se": 20.0, "Te": 30.0}, "how_its_cells_were_made": "A learned potential (a NEP) cooled 6 melts of about 100 atoms (starting temperature 1200 K) at 0.7 K/ps, under 0.3 GPa, and another, PET-MAD, annealed them. VASP, in r²SCAN+rVV10 without spin, then relaxed each glass's atoms and volume at 0 K. The melts were cooled under a load, which was chosen to bring six trial glasses near their measured densities. So fast a quench leaves more disorder than a real glass has, and the composition may really crystallise or unmix.", "cell": "Number 3 of 6. One cell's values scatter about the glass's.", "atoms_in_the_cell": {"Ge": 50, "Se": 20, "Te": 30}, "structure": {"method": "A learned potential's quench, last relaxed in r²SCAN+rVV10 by our DFT code.", "cubic_cell_side_angstrom": 14.234, "positions_angstrom": {"Ge": [[0.17, 7.88, 5.41], [0.91, 4.7, 0.45], [8.66, 12.88, 2.08], [1.74, 4.64, 4.86], [11.2, 5.62, 1.54], [6.17, 3.03, 2.99], [5.3, 12.76, 7.81], [1.6, 14.18, 7.84], [2.96, 0.5, 3.96], [9.26, 3.22, 3.81], [0.48, 7.22, 0.22], [10.16, 5.27, 8.4], [3.4, 7.2, 11.3], [4.39, 6.69, 1.53], [6.54, 14.12, 6.1], [0.36, 13.98, 11.66], [3.66, 0.9, 0.49], [7.21, 12.66, 4.12], [9.39, 4.8, 12.2], [10.37, 14.23, 4.77], [6.65, 6.23, 9.39], [12.32, 7.33, 13.47], [12.19, 11.62, 2.84], [8.07, 7.32, 6.56], [9.45, 12.56, 12.36], [0.72, 9.81, 11.33], [13.12, 2.11, 3.02], [2.14, 13.03, 5.7], [9.3, 13.84, 8.63], [0.17, 11.56, 4.92], [1.7, 4.9, 8.28], [5.22, 12.99, 0.49], [7.7, 4.24, 1.03], [6.49, 11.44, 9.62], [11.84, 13.57, 9.27], [7.6, 9.07, 2.61], [0.77, 2.31, 8.18], [0.83, 8.5, 2.32], [3.04, 13.66, 11.2], [8.89, 9.93, 9.04], [2.22, 10.49, 9.31], [3.46, 3.06, 10.59], [11.17, 10.97, 6.46], [4.4, 10.3, 3.77], [6.07, 6.37, 13.75], [12.09, 2.8, 10.28], [7.93, 7.09, 4.09], [8.88, 10.6, 1.08], [2.0, 12.12, 13.94], [13.92, 4.56, 10.71]], "Se": [[10.87, 13.81, 2.27], [6.95, 10.33, 4.73], [0.37, 12.71, 9.31], [7.99, 4.99, 7.16], [8.26, 1.2, 7.09], [12.99, 8.51, 3.57], [4.35, 1.25, 12.29], [3.43, 4.75, 6.65], [1.02, 2.31, 10.75], [3.77, 11.4, 6.55], [6.34, 8.23, 7.87], [2.21, 7.63, 4.13], [3.83, 0.25, 8.9], [4.99, 12.72, 3.04], [5.37, 9.05, 1.59], [12.6, 1.96, 8.08], [10.33, 10.73, 4.16], [14.07, 11.57, 12.81], [8.81, 11.84, 7.29], [11.34, 2.37, 4.83]], "Te": [[5.87, 7.96, 11.64], [2.93, 4.94, 12.45], [12.88, 4.45, 13.16], [10.21, 5.79, 4.12], [13.82, 5.54, 6.49], [4.31, 11.29, 11.22], [11.84, 0.59, 11.78], [10.93, 11.19, 10.47], [11.37, 10.3, 0.55], [7.55, 13.71, 10.7], [4.89, 1.81, 5.43], [1.06, 0.39, 0.36], [13.55, 4.81, 2.74], [13.15, 7.99, 10.95], [12.6, 13.36, 6.1], [9.14, 6.87, 10.44], [5.69, 5.71, 3.81], [0.8, 1.98, 5.02], [10.13, 3.11, 1.16], [7.37, 0.4, 0.65], [0.1, 9.85, 7.1], [1.79, 10.97, 2.2], [2.3, 8.7, 13.22], [10.41, 8.23, 7.28], [3.79, 3.27, 1.67], [8.52, 6.87, 0.36], [2.69, 7.76, 8.91], [7.6, 10.68, 13.09], [9.49, 3.03, 10.03], [6.79, 4.02, 12.65]]}}, "density": {"method": "The volume that VASP's r²SCAN+rVV10 gave after the learned potential's quench.", "known_error": "It was about 4% under the measured density in 32 chalcogenide glasses and films.", "g_per_cm3": 5.21}, "thermal_conductivity": {"method": "Calculated by the harmonic theory of Allen and Feldman, in r²SCAN+rVV10 without spin, by our plane-wave PAW DFT code. That relaxed the cell's atoms again at its volume, to 0.003 eV/Å, and found its force constants by perturbation theory, at 300 eV and Γ. They were interpolated to 4×4×4 wavevectors. The long-ranged forces of the Born charges are left out in this cell, where the filled and empty levels at that k-point, which may be a defect's, lie within 0.5 eV, and the levels there are smeared by 0.05 eV. A mode's diffusivity sums its couplings to the others by the heat flux, and we gave that sum's delta function a Gaussian's standard deviation of 0.36 meV, which is four spacings of the lower half of the modes. The modes have Bose–Einstein statistics, and the structure is frozen at every temperature. Anharmonicity, the long free paths of sound waves, any electrons' heat and a film's interfaces are left out.", "known_error": "It usually reads low, and it failed its check on changes. For about 35 chalcogenide glasses and films at room temperature, it gave a median of about 0.75 of the measured value, and 0.6 to 1.15 for eight in ten. Most bulk selenides read about 0.7, as did Ge₂Sb₂Te₅, the best-measured film, while one laboratory's films and two Te-rich glasses mostly read high. It followed the changes among bulk Ge–Ga–Se glasses, but among like tellurides it did worse than assuming none. Other temperatures are unchecked, and many such glasses soften or crystallise below 600 K.", "at_300_k_w_per_m_k": 0.173, "along_x_y_and_z_at_300_k_w_per_m_k": [0.156, 0.188, 0.174], "by_temperature_w_per_m_k": {"100 K": 0.157, "150 K": 0.166, "200 K": 0.17, "250 K": 0.172, "300 K": 0.173, "400 K": 0.174, "500 K": 0.174, "600 K": 0.174}}, "run_times": ["r²SCAN+rVV10 relaxation, perturbation theory and Allen–Feldman sums in our DFT code (100 atoms): 1,040 s on 16 vCPUs (AMD EPYC)."]}